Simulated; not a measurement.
{"formula": "NbV4Ga", "space_group": "Cmmm", "property": "relaxed structure and formation energy", "method": {"name": "r²SCAN", "program": "dft", "known_error": "On magnetic metals in our tests, it missed measured formation enthalpies by 0.08 eV per atom and volumes by 2% on average. Its competing phases and elements may have used any of our builds. Put on one zero, their energies agreed within 0.13 meV per atom in nine of ten, but about one magnetic run in fifty ended in another state."}, "notes": ["A learned potential took the relaxation's first steps, and DFT finished it. No distortion of lower symmetry was looked for, except any that an order of spins or orbitals brings, so the crystal may be unstable against one.", "The hull is built from a list of measured and predicted phases of these elements, in the same method. Most of those were relaxed by a learned potential and then loosely by DFT, which in a few left the potential's cell as it was.", "In our tests the cohesive energies of 22 transition metals missed by 0.4 eV per atom on average, and a compound carries its elements' errors in proportion.", "The states at the Fermi level are averaged over about 0.1 eV.", "A label such as V1 counts that element's sites, in the structure's order.", "The formation energy is relative to bcc Nb, bcc V and α-Ga.", "Our list of phases has no other structure of this formula, so none was compared.", "r²SCAN can give a metal moments that are too large, or that the real one lacks, and can choose the wrong order."], "caution": "Some of these results are doubtful; see the notes after them.", "values": {"formation_energy_eV_per_atom": -0.114, "energy_above_hull_meV_per_atom": 95, "cohesive_energy_eV_per_atom": 4.77, "band_gap_eV": 0.0, "states_at_fermi_level_per_eV_per_atom": 0.88, "unenhanced_sommerfeld_coefficient_mJ_per_K2_per_mol_of_atoms": 2.07, "density_g_per_cm3": 6.93, "volume_Å3_per_atom": 14.64, "magnetic_order": "antiferromagnetic", "kind_of_order_is_decided_in_this_method": false, "net_moment_μB_per_formula_unit": 0.0, "dimensions_of_bonding": 3, "is_polar": false, "nearest_neighbours_Å": {"V–V": 2.57, "Nb–V": 2.69, "V–Ga": 2.71}, "neighbours": {"Nb": "10 V (4 at 2.69, 4 at 2.73 and 2 at 3.01 Å) and 4 Ga at 3.07 Å", "V1": "9 V (4 at 2.57 to 2.58 and 5 at 3.07 to 3.29 Å), 2 Ga at 2.72 Å and 3 Nb (2 at 2.73 and 1 at 3.01 Å)", "V2": "9 V (4 at 2.58 to 2.62 and 5 at 3.07 to 3.21 Å), 2 Nb at 2.69 Å and 3 Ga (2 at 2.71 and 1 at 3.05 Å)", "Ga": "10 V (4 at 2.71, 4 at 2.72 and 2 at 3.05 Å) and 4 Nb at 3.07 Å"}, "lowest_mixture_of_other_formulas": [{"formula": "V3Ga", "space_group": "Fm-3m", "share_of_atoms": 0.556, "formation_energy_eV_per_atom": -0.278, "structure_is_from": "our own calculations"}, {"formula": "NbV2", "space_group": "P6_3/mmc", "share_of_atoms": 0.375, "formation_energy_eV_per_atom": -0.063, "structure_is_by_analogy": true}, {"formula": "Nb3Ga2", "space_group": "P4/mbm", "share_of_atoms": 0.069, "formation_energy_eV_per_atom": -0.449, "structure_is_from": "the Materials Project"}], "energy_above_that_mixture_meV_per_atom": 95}, "structure": {"cell": {"a": 4.366, "b": 9.308, "c": 4.322}, "sites": [["Nb", "2a", 0, 0, 0], ["V", "4i", 0, 0.3232, 0], ["V", "4j", 0, 0.1726, 0.5], ["Ga", "2c", 0.5, 0, 0.5]], "relaxed_in": "r²SCAN", "before_relaxation": {"source": "a calculated one from the Alexandria database", "space_group": "Cmmm", "cell": {"a": 4.361, "b": 9.297, "c": 4.306}, "sites": [["Nb", "2a", 0, 0, 0], ["V", "4i", 0, 0.3204, 0], ["V", "4j", 0, 0.1798, 0.5], ["Ga", "2c", 0.5, 0, 0.5]]}}, "notes_on_the_results": {"notes": ["The magnetic order is undecided, since the lowest states are too close to rank with confidence."]}, "run_times": {"relaxation_and_ground_state": ["The learned potential PET-OMat, first guess at the structure, which DFT may not use (6 atoms): 8 s on 4 vCPUs (AMD EPYC).", "r²SCAN single point, 3 runs (spin-polarised): from 61 s (6 atoms, 420 k-points, light settings) to 3.1 min (12 atoms, 192 k-points, light settings) on 4 vCPUs (AMD EPYC), summing to 5.8 min.", "r²SCAN single point, 5 runs (12 atoms, 192 k-points, spin-polarised, light settings): 30 s to 2.7 min each on 16 vCPUs (AMD EPYC), summing to 6.1 min.", "r²SCAN relaxation, 4 runs (spin-polarised): from 14 s (6 atoms, 432 k-points, 5 steps) to 19 s (12 atoms, 216 k-points, 6 steps) on 16 vCPUs (AMD EPYC), summing to 68 s.", "r²SCAN single point, 15 runs: from 8 s (6 atoms, 420 k-points, light settings) to 60 s (12 atoms, 192 k-points, spin-polarised, light settings) on 4 vCPUs (AMD EPYC), summing to 7.4 min.", "r²SCAN single point, 11 runs (spin-polarised): from 8 s to 55 s (both of those: 12 atoms, 192 k-points, light settings) on 16 vCPUs (AMD EPYC), summing to 3.3 min.", "r²SCAN single point with band energies (12 atoms, 576 k-points, bands at 246 k-points, spin-polarised): 36 s on 16 vCPUs (AMD EPYC).", "Together these used 3.9 vCPU-hours."]}}